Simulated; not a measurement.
{"formula": "SrCaAg2Cl6", "space_group": "R3", "property": "Bader charges", "method": {"name": "r²SCAN+rVV10, with Bader's analysis of the density", "program": "our DFT code", "known_error": "In our tests on over 100 crystals, our DFT code's and VASP's mean charges of an element differed by 0.01 e in the median, and by about 0.3 e at most, in perchlorates, where our DFT code's match a calculation with all the electrons."}, "notes": ["A Bader charge is not an oxidation state: in a salt it's usually smaller, and in an alloy it also counts how the atoms share the space.", "Our own script averages the atoms' charges, and gives any maximum of the density on a bond between two like atoms of a non-metal or metalloid to those atoms.", "The remaining notes are on the crystal's structure and ground state.", "r²SCAN+rVV10 puts Cu's and Ag's filled d levels too high, so such a compound's gap is typically 1 to 2 eV too narrow, and can close."], "structure": {"cell": {"a": 6.932, "c": 18.966}, "sites": [["Ag", "3a", 0, 0, 0], ["Ag", "3a", 0, 0, 0.4943], ["Sr", "3a", 0, 0, 0.1947], ["Ca", "3a", 0, 0, 0.6906], ["Cl", "9b", 0.0213, 0.3125, 0.5971], ["Cl", "9b", 0.0146, 0.6657, 0.7611]], "relaxed_in": "r²SCAN+rVV10", "starting_structure": "a calculated one from the Alexandria database"}, "values": {"mean_charges_e": {"Ag": 0.61, "Sr": 1.64, "Ca": 1.61, "Cl": -0.74}, "mean_basin_volumes_Å3": {"Ag": 19.8, "Sr": 18.8, "Ca": 13.2, "Cl": 31.5}}, "ground_state": {"method": "r²SCAN+rVV10", "program": "our DFT code", "energy_above_hull_meV_per_atom": 46, "magnetic_order": "none"}, "run_times": {"this_property": ["Our DFT code, r²SCAN+rVV10 single point with Bader charges (10 atoms, 162 k-points): 45 s on 4 vCPUs (Intel Xeon)."]}}